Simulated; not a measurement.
{"formula": "BaIrO3", "space_group": "Pm-3m", "property": "relaxed structure and ground state", "method": {"name": "LAK", "program": "VASP 6.6.1", "in_general": "The crystal is relaxed with density functional theory in VASP, a plane-wave PAW code, using LAK, a meta-GGA functional, with spin. DFT starts from a learned potential's guess (PET-MAD or PET-OMat) where that lies near the starting structure, and from the starting structure too where the guess goes far. A few collinear magnetic orders are tried wherever a moment survives, and the relaxation keeps the starting symmetry unless such an order lowers it. All this is at 0 K, for perfectly ordered crystals, without zero-point energy, spin–orbit coupling, a Hubbard U or long-range dispersion forces. VASP gives the energies, forces and stresses, and our own optimiser moves the atoms and the cell, with the stress corrected for the finite cutoff.", "caveats": ["The ground state's runs didn't search the filling of the open d or f shell, so a state of lower energy, perhaps with a gap, may have been missed."]}, "values": {"volume_Å3_per_atom": 13.57, "density_g_per_cm3": 9.24, "formation_energy_eV_per_atom": -1.754, "band_gap_eV": 0.0, "magnetic_order": "antiferromagnetic", "net_spin_moment_μB_per_formula_unit": 0.0, "largest_atomic_spin_moment_μB": 0.42}, "structure": {"cell": {"a": 4.079}, "sites": [["Ba", "1a", 0, 0, 0], ["Ir", "1b", 0.5, 0.5, 0.5], ["O", "3c", 0, 0.5, 0.5]], "relaxed_in": "LAK", "starting_structure": "a calculated one from the Materials Project", "before_relaxation": {"space_group": "Pm-3m", "cell": {"a": 4.077}, "sites": [["Ba", "1a", 0, 0, 0], ["Ir", "1b", 0.5, 0.5, 0.5], ["O", "3c", 0, 0.5, 0.5]]}}, "notes_on_the_results": {"notes": ["Relaxed BaIrO₃: space group Pm-3m, 5 atoms in the primitive cell, 13.57 Å³ per atom, 9.24 g/cm³", "Neighbours: Ba has 12 O at 2.88 Å [BaO₁₂ cuboctahedron]. Ir has 6 O at 2.04 Å [IrO₆ octahedron]. O has 2 Ir at 2.04 Å (180° apart) and 4 Ba at 2.88 Å. The shortest Ba–Ir distance is 3.53 Å.", "Formation energy: −1.754 eV per atom, from bcc Ba (space group Im-3m), fcc Ir (space group Fm-3m) and O₂ molecules.", "Magnetism: undecided, since the lowest states are too close to rank with confidence. One has a net moment of 1.2 μB per formula unit, and the results here are for another, which is antiferromagnetic, with no net moment. Spins are opposed in 1/3 of the Ir–Ir pairs at 4.08 Å and in 2/3 at 5.77 Å. The spins form alternating (100) layers, 4.1 Å apart. The pairs that O bridges at over 140° are Ir–O–Ir at 4.08 Å (180°), 1/3 opposed. The moments within atomic spheres, whose radii are about 0.4 of each atom's shortest bond and so grow with it, are Ir ±0.42; O ±0.15 and 0.00 μB.", "This is the lowest state found from ten collinear starts. On the structure relaxed from parallel spins, rougher runs with fewer k-points give the states these energies in meV per Ir, by the share of Ir–Ir pairs that are opposed: parallel (0.6 μB on Ir), 0; this order (1/3 at 4.08 Å), +5.8; half at 4.08 Å (0.3 μB on Ir), +15.6; 2/3 at 4.08 Å (0.2 μB on Ir), +17.2. With each relaxed and with the full k-points, this state lies 2.6 meV per Ir below parallel spins. The list leaves out the state without moments, which lies at +31.", "This order strains the crystal by up to 1.1%, which is averaged out in the structure above. Before that averaging, Ir has 6 O (4 at 2.03 and 2 at 2.06 Å).", "Band gap (LAK): none, so it is a metal. The density of states at the Fermi level, averaged over about 0.1 eV, is 0.52 per eV per atom."]}, "run_times": {"this_calculation": ["The learned potential PET-MAD, first guess at the structure, which DFT may not use (5 atoms): 11 s on 4 vCPUs (AMD EPYC).", "VASP, LAK single point, 23 runs: from 43 s (5 atoms, 256 k-points, light settings) to 9.4 min (20 atoms, 64 k-points, spin-polarised, light settings) on 4 vCPUs, summing to 60 min.", "VASP, LAK single point (10 atoms, 432 k-points, spin-polarised): 2.5 min on 16 vCPUs (Intel Xeon).", "The learned potential PET-OMat, finite-difference Hessian to precondition DFT's relaxation, 3 runs: from 8 s (5 atoms) to 13 s (10 atoms) on 4 vCPUs (AMD EPYC), summing to 31 s.", "VASP, LAK relaxation (5 atoms, 500 k-points, spin-polarised, 4 steps): 4.7 min on 4 vCPUs (AMD EPYC).", "VASP, LAK relaxation, 2 runs (10 atoms, spin-polarised): 4.6 min (150 k-points, 5 steps) and 6.7 min (432 k-points, 4 steps) on 16 vCPUs.", "VASP, LAK single point with band energies (10 atoms, 432 k-points, bands at 108 k-points, spin-polarised): 7.5 min on 16 vCPUs (AMD EPYC).", "Together these used 10 vCPU-hours."]}}